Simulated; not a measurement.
{"formula": "SrCoF4", "space_group": "P2_1", "property": "band gap", "method": {"name": "HSE06, without phonons or spin–orbit coupling", "program": "dft", "known_error": "In our tests on 44 magnetic insulators of 3d metals, HSE06 missed the measured gap, mostly an edge of absorption, by 0.7 eV on average, and was usually too wide."}, "notes": ["Whether the gap is direct is judged in the zone of the magnetic cell, which is twice as large as the crystal's primitive cell and folds its bands.", "Excitations within a partly filled d shell can absorb light far below this gap.", "The remaining notes are on the crystal's structure and ground state.", "r²SCAN+U can choose the wrong magnetic order, or give one to a crystal that really has none.", "With a U, an order of the d orbitals can distort a crystal far more than it really does."], "values": {"band_gap_eV": 5.15, "gap_type": "direct", "least_direct_gap_eV": 5.15, "sizes_of_the_largest_moments_within_atomic_spheres_μB": {"Co": 2.63}}, "structure": {"cell": {"a": 4.036, "b": 5.639, "c": 7.531, "beta": 104.96}, "sites": [["Sr", "2a", 0.1596, 0, 0.3177], ["Co", "2a", 0.4114, 0.0566, 0.8269], ["F", "2a", 0.0881, 0.5776, 0.1734], ["F", "2a", 0.2921, 0.255, 0.5904], ["F", "2a", 0.335, 0.7638, 0.6696], ["F", "2a", 0.4681, 0.4007, 0.9251]], "relaxed_in": "r²SCAN+U (U = 2.3 eV on Co)", "starting_structure": "a calculated one from the Open Quantum Materials Database"}, "ground_state": {"method": "r²SCAN+U", "program": "dft", "energy_above_hull_meV_per_atom": 28, "band_gap_eV": 3.96, "magnetic_order": "antiferromagnetic"}, "notes_on_the_results": {"notes": ["The remaining notes are on the crystal's structure and ground state.", "The crystal's relaxation began in space group Cmc2_1 with 12 atoms in the primitive cell, and didn't keep that symmetry."]}, "run_times": {"this_property": ["HSE06 single point with band energies (24 atoms, 18 k-points, bands at 6 k-points, spin-polarised): 93 s on 16 vCPUs (Intel Xeon)."]}}